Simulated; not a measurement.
{"formula": "Ni8Rh2Zn", "space_group": "C2/m", "property": "magnetic moments under pressure", "method": {"name": "r²SCAN, from cells of slightly less and more volume with the shape and atoms relaxed, at 0 K", "program": "dft", "known_error": "In our tests of r²SCAN on three strongly magnetic metals, the net moment's fall with pressure was within 12% of the measured one in two of them, but three times too small in YFe₂, and in 29 crystals whose d ln m/d ln V was 1 or more, another meta-GGA found no magnetic order in half, and typically differed by a factor of two in the rest."}, "notes": ["The remaining notes are on the crystal's structure and ground state.", "r²SCAN can give a metal moments that are too large, or that the real one lacks, and can choose the wrong order."], "caution": "The crystal's structure or ground state is in some doubt; see the notes after the results.", "structure": {"cell": {"a": 12.851, "b": 3.582, "c": 5.667, "beta": 105.63}, "sites": [["Ni", "4i", 0.0877, 0, 0.4554], ["Ni", "4i", 0.1804, 0, 0.9121], ["Ni", "4i", 0.3657, 0, 0.821], ["Ni", "4i", 0.4554, 0, 0.2764], ["Rh", "4i", 0.2741, 0, 0.3563], ["Zn", "2a", 0, 0, 0]], "relaxed_in": "r²SCAN", "starting_structure": "a calculated one from the Alexandria database"}, "values": {"log_moment_slope_with_log_volume": 1.22, "hydrostatic_bulk_modulus_GPa": 210}, "ground_state": {"method": "r²SCAN", "program": "dft", "energy_above_hull_meV_per_atom": 49, "magnetic_order": "ferromagnetic"}, "notes_on_the_results": {"notes": ["With 2% less and more volume (steps of 0.02 in ln V), and the shape and atoms relaxed, in the same magnetic order, the pressure changes by +4.42 and −4.00 GPa, which is a bulk modulus of 210 GPa. Each 1% of volume changes a by 0.33%, b by 0.34% and c by 0.33%, and the angles too.", "The integral of the spin density's size, which is 0.78 μB per atom, changes by −2.47% when squeezed and by +2.40% when stretched, so d ln m/d ln V is 1.22. The net moment changes by −0.150 and +0.144 μB per formula unit.", "The remaining notes are on the crystal's structure and ground state.", "The ground state leaves out spin–orbit coupling, which is strong on Rh, and can change or remove the moments, and with them the order and any gap."]}, "run_times": {"this_property": ["r²SCAN relaxation in a fixed cell, 9 runs (11 atoms, 800 k-points, spin-polarised): from 38 s (3 steps) to 2.1 min (4 steps) on 16 vCPUs, summing to 13 min."]}}